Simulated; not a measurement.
{"formula": "C6H6NO8PrS", "space_group": "P-1", "property": "lattice thermal conductivity", "of": {"temperature_K": 600}, "method": {"name": "the phonons' Boltzmann equation with three-phonon, four-phonon and isotope scattering, and wave-like tunnelling between branches, on forces from r²SCAN+rVV10", "program": "Our DFT code, phono3py 4.13 and FourPhonon 1.3, with our own scripts for the force constants", "known_error": "In our tests near 300 K, some in PBEsol, crystals that were too anharmonic for this method or had imaginary modes came out at 0.3 to 4 times the measured value."}, "notes": ["An element's sites are numbered in the order in which the structure lists them.", "Wavevectors q are in the reciprocal axes of the conventional cell.", "Our tests of these vibrations against measurement had no crystal with a partly filled 4f shell in the core.", "The remaining notes are on the crystal's structure and ground state.", "Pr is calculated as trivalent, with its 4f electrons held in the core, so their moment and levels are left out. Its PAW file is pslibrary's, regenerated with an added f projector that was set by agreement with VASP.", "Pr's filled 4f level can really lie above the anions' bands, and narrow the gap greatly.", "The gap in r²SCAN+rVV10 is usually too narrow, unless a real 4f level lies inside it."], "caution": "Some of these results are doubtful; see the notes after them.", "values": {"conductivity_W_per_m_K": null}, "structure": {"cell": {"a": 6.567, "b": 7.254, "c": 10.306, "alpha": 102.79, "beta": 93.67, "gamma": 91.84}, "sites": [["N", "2i", 0.1988, 0.1272, 0.1465], ["H", "2i", 0.1448, 0.4608, 0.7225], ["H", "2i", 0.1831, 0.8448, 0.1509], ["H", "2i", 0.2227, 0.407, 0.1376], ["H", "2i", 0.3112, 0.6104, 0.6977], ["H", "2i", 0.2946, 0.3261, 0.892], ["H", "2i", 0.2694, 0.7414, 0.9112], ["Pr", "2i", 0.3314, 0.2338, 0.4857], ["C", "2i", 0.2135, 0.9423, 0.0878], ["C", "2i", 0.2351, 0.2646, 0.0795], ["C", "2i", 0.2585, 0.8903, 0.9562], ["C", "2i", 0.273, 0.2165, 0.9469], ["C", "2i", 0.2838, 0.027, 0.8822], ["C", "2i", 0.3238, 0.9807, 0.7374], ["O", "2i", 0.0392, 0.7382, 0.4949], ["O", "2i", 0.1053, 0.6366, 0.262], ["O", "2i", 0.1403, 0.1741, 0.2676], ["O", "2i", 0.2865, 0.4781, 0.7015], ["O", "2i", 0.263, 0.0957, 0.6718], ["O", "2i", 0.3328, 0.8749, 0.4093], ["O", "2i", 0.3377, 0.5597, 0.4344], ["O", "2i", 0.4208, 0.8338, 0.6939], ["S", "2i", 0.1956, 0.7019, 0.3983]], "relaxed_in": "r²SCAN+rVV10", "starting_structure": "a measured one from the Crystallography Open Database"}, "ground_state": {"method": "r²SCAN+rVV10", "program": "our DFT code", "energy_above_hull_meV_per_atom": 206, "magnetic_order_without_4f_moments": "none"}, "notes_on_the_results": {"notes": ["The conductivity isn't settled, since the calculation gives its phonons a mean width of 12.3% of their frequencies, which is too wide for the method, whose limit is 8%. That width may be the method's error, since the crystal has stiff bonds, with phonons up to 3510 cm⁻¹, and where such bonds swing, as in a molecular ion, this method can overstate four-phonon scattering. Without four-phonon scattering, whose calculated rates are unsure once they are so high, the mean width would be 3.0%. The fitted force constants give no imaginary phonon.", "The solution itself came to 1.44 W/(m K), as a mean over directions. That and the figures below may be far off, and count as no values. In our tests, crystals that were too anharmonic mostly came out at 0.4 to 0.9 times their measured conductivities, but CuI at 4 times. The force constants were fitted to the forces in 142 randomly displaced supercells, with Born charges found by perturbation theory in our DFT code with r²SCAN.", "By direction, the solution came to 1.22 W/(m K) along a, 1.65 along b and 1.45 along c, and its principal values are 0.96, 1.57 and 1.77. The lowest lies 32° from the normal to b and c.", "The heat capacity is 2.81 MJ/(m³ K). In displacements as large as classical thermal motion's, the cubic forces are 19% of the harmonic ones. The strongest bonds set that figure, which says little of a loosely held atom. Over all the modes, most of which carry little heat, the phonons' widths are on average 12.3% of their frequencies, and would be 3.0% without four-phonon scattering. Four-phonon collisions make 26% of the scattering of those that carry the heat.", "Half of the heat is carried by phonons below 47 cm⁻¹, and nine tenths below 102, in a spectrum that reaches 3510 and whose widest gap runs from 1650 to 3176. Half is carried by free paths of over 9.5 nm, in modes that hold 0.41% of the heat capacity. Half is carried by phonons that are faster than 3.1 km/s, and half by those that live longer than 3.0 ps. These medians follow whichever modes still carry the heat, so more scattering can raise them.", "By frequency, in steps of 20 cm⁻¹ from zero, the shares of the heat are 15, 20, 39, 11, 4, 2, 2, 1 and 1%, with 4% above 180. By branch, counted from the lowest at each wavevector, the first 6 carry 25, 40, 17, 4, 3 and 1%, and the other 132 together 11%.", "These are the 8 modes with the largest shares of the heat on this mesh of 105 wavevectors, each with its number of equivalent wavevectors, its frequency, speed and lifetime, and their joint share: branch 2 at q = (1/7, 0, 0), ×2, 16 cm⁻¹, 3.5 km/s, 25 ps, 10.0%; branch 3 at q = (1/7, 0, 0), ×2, 40 cm⁻¹, 5.2 km/s, 5.4 ps, 4.8%; branch 2 at q = (0, 1/5, 0), ×2, 29 cm⁻¹, 3.3 km/s, 8.1 ps, 4.2%; branch 3 at q = (0, 1/5, 0), ×2, 51 cm⁻¹, 4.8 km/s, 3.4 ps, 3.7%; branch 2 at q = (1/7, 0, −1/3), ×2, 41 cm⁻¹, 4.0 km/s, 3.4 ps, 2.6%; branch 2 at q = (2/7, 0, 0), ×2, 32 cm⁻¹, 3.3 km/s, 7.6 ps, 2.5%; branch 1 at q = (0, 1/5, 0), ×2, 17 cm⁻¹, 2.0 km/s, 12 ps, 2.3%; branch 2 at q = (1/7, 0, 1/3), ×2, 47 cm⁻¹, 4.6 km/s, 2.4 ps, 2.1%. The modes nearest Γ also stand for the longer waves that the mesh misses, so their shares, and those of the lowest frequencies, depend on the mesh. The four-phonon rates are sampled at random, so the lifetime and share of a mode that is scattered mostly that way can be far off.", "It would be 23% higher without four-phonon scattering, the same with one isotope of each element, and the same by relaxation times. Tunnelling between modes gives 55% of it, or 0.79 W/(m K), which is left out of the shares of the heat above. Our own correction for the longest sound waves, which phono3py's mesh samples poorly, gives 9% of the conductivity. In grains of 100 nm, whose walls scatter every phonon, it is 1.34 W/(m K), or 93% as much. That includes 0.79 W/(m K) of tunnelling, which was calculated again with the walls' scattering added to the modes' widths. Of the heat in those grains, tunnelling aside, half is carried below 50 cm⁻¹ and nine tenths below 117, and the lowest three branches carry 78%. With tunnelling, the conductivity within such a grain is 1.10 W/(m K) along a, 1.58 along b and 1.36 along c. Tunnelling isn't calculated again for the mean values without four-phonon scattering and with one isotope of each element, but is held at 0.79 W/(m K).", "By the fitted force constants, the lowest optical mode at Γ is 68 cm⁻¹, moving the atoms mostly along b, with 37% of its kinetic energy on C, 33% on O (13% on O3) and 13% on Pr; and the lowest mode of the waves that double the cell, at q = (0, 0, 1/2), is 21 cm⁻¹, moving the atoms mostly along a, with 46% of its kinetic energy on Pr, 38% on O and 10% on S. Under 40 cm⁻¹ the fit can be off by tens of cm⁻¹, and can hide a weak instability. A mode can be low because its atoms are heavy, so these shares needn't show which atom is held most loosely.", "At 600 K its phonons are strongly damped. Heat then also shifts their frequencies, which is left out, and can change the value by a third or more. The widths and the four-phonon share may be too high, and the conductivity too low, since the crystal has stiff bonds, with phonons up to 3510 cm⁻¹, and where such bonds swing, as in a molecular ion, this method can overstate four-phonon scattering. The 4f levels of Pr, which scatter phonons and hold heat in a real crystal, are left out. Hydrogen's zero-point motion is large, and its effect on the force constants is left out. In our test, r²SCAN gave LiH 1.5 times its measured conductivity, and NaH 3 times a pressed pellet's.", "In its harmonic spectrum, by frozen waves, a mode at Γ or on the zone's boundary is too soft, beside the calculation's noise, to be sure of its frequency or that it's real."]}, "run_times": {"this_property": ["Drawing of randomly displaced supercells: 11 s on 4 vCPUs (AMD EPYC).", "Our DFT code, r²SCAN+rVV10 single point, 146 runs: from 6 s (138 atoms, 4 k-points) to 85 s (230 atoms, 4 k-points) on 16 vCPUs, summing to 71 min.", "Our DFT code, r²SCAN DFPT permittivity and Born charges with their ground state (46 atoms, 24 k-points, 192-point k-mesh for the field's response in a reduced basis): 7.3 min on 16 vCPUs (Intel Xeon).", "phono3py and FourPhonon, phonon Boltzmann transport with three-phonon scattering and randomly sampled four-phonon processes, after a fit of force constants to given forces (46 atoms, 105 three-phonon q-points): 1.8 h on 16 vCPUs (Intel Xeon).", "Together these used 50 vCPU-hours."]}}